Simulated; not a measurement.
{"formula": "Ba2Sr4N3I3", "space_group": "P-3m1", "property": "effective masses", "method": {"name": "r²SCAN+rVV10 without spin–orbit coupling or phonons, as the bare bands' conductivity masses, averaged over each edge's carriers at 300 K", "program": "The DFT code and BoltzTraP2 26.3.1", "known_error": "We have no test on bands as narrow as its holes', whose masses depend strongly on the functional, and whose real carriers often hop as small polarons, while in our tests the electrons' masses of 12 semiconductors were 8% off HSE06's."}, "notes": ["A carrier's mass is the harmonic mean over directions.", "The distance to the next band is the least at one k-point, among the states within 0.1 eV of the edge.", "Values are capped at 50 mₑ. A heavier mass is only rough, and the interpolation's noise can make it far too light.", "The remaining notes are on the crystal's structure and ground state.", "The gap in r²SCAN+rVV10 is typically 20 to 30% too narrow, by our tests."], "values": {"electron_mass_mₑ": 0.89, "electron_masses_by_direction_mₑ": {"in the ab plane": 0.59, "along c": "over 50"}, "electron_density_of_states_mass_mₑ": 2.3, "effective_density_of_conduction_states_at_300_K_per_cm3": 8.6e+19, "conduction_bottom_at": "M", "distance_to_the_next_conduction_band_eV": 1.03, "hole_mass_mₑ": 10, "hole_masses_by_direction_mₑ": {"in the ab plane": 7.0, "along c": "over 50"}, "hole_density_of_states_mass_mₑ": 19, "effective_density_of_valence_states_at_300_K_per_cm3": 2e+21, "valence_top_at": "M", "distance_to_the_next_valence_band_eV": 0.0}, "structure": {"cell": {"a": 4.047, "c": 23.724}, "sites": [["Ba", "2d", "1/3", "2/3", 0.0623], ["Sr", "2c", 0, 0, 0.2842], ["Sr", "2d", "1/3", "2/3", 0.6062], ["N", "1a", 0, 0, 0], ["N", "2d", "1/3", "2/3", 0.339], ["I", "1b", 0, 0, 0.5], ["I", "2d", "1/3", "2/3", 0.8217]], "relaxed_in": "r²SCAN+rVV10", "starting_structure": "a calculated one, made by putting other elements into a structure from the Materials Project or the Crystallography Open Database and relaxing it with the learned potential PET-OMat"}, "ground_state": {"method": "r²SCAN+rVV10", "program": "dft", "energy_above_hull_meV_per_atom": 7, "magnetic_order": "none"}, "notes_on_the_results": {"notes": ["Electrons, whose edge lies at M: 0.59 mₑ in the ab plane and 340 along c, with a harmonic mean of 0.89. Their density-of-states mass, with all bands and valleys, is 2.28 mₑ. At the edge's own wavevector, the next band lies 1.10 eV higher. Among the states within 0.1 eV of the edge, that vertical distance falls to about 1.03 eV.", "Holes, whose edge lies at M: 6.96 mₑ in the ab plane and 1900 along c, with a harmonic mean of 10.4. Their density-of-states mass, with all bands and valleys, is 18.8 mₑ. At the edge's own wavevector, the next band lies 0.02 eV lower. Among the states within 0.1 eV of the edge, that vertical distance falls to zero."]}, "run_times": {"this_property": ["r²SCAN+rVV10 single point with band energies (12 atoms, 36 k-points, bands at 28 k-points): 14 s on 4 vCPUs (Intel Xeon).", "r²SCAN+rVV10 single point with band energies, 4 runs (12 atoms, 36 k-points): from 9 s (bands at 135 k-points) to 21 s (bands at 320 k-points) on 16 vCPUs, summing to 55 s.", "BoltzTraP2, band interpolation and Boltzmann transport (12 atoms, 8 bands, 217 irreducible k-points): 4 s on 4 vCPUs (AMD EPYC).", "Together these used 16 vCPU-minutes."]}}